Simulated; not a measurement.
{"material": "amorphous SiO₂/largely crystalline HfO₂ with an oxide layer of 50% Al and 50% Tc", "family": "dipole layers between amorphous silica and largely crystalline hafnia", "design": {"dopant": "Tc", "codopant": "Al", "share": 50}, "added_cations_1e14_per_cm2": {"Al": 3.63, "Tc": 3.63}, "method": "Learned potentials made this structure. NEP89 quenched the two films, and PET-MAD relaxed them, and then, with every mass set to 25 u, melted the middle of the stack at 5000 K, held it at 3200 K for 4.5 ps, cooled it to 1400 K in 9 ps and then to 100 K, and relaxed it. r²SCAN at 500 eV (PAW, Γ point, dipole correction) then relaxed it for up to 12 steps, towards 0.12 eV/Å. Atoms tagged 0 stayed where the potentials put them, and those tagged 2 moved as one body. The undoped stacks' and crystalline oxides' values were calculated beforehand in the DFT code, with the same PAW files. A threshold shift is the vacuum step of a blank, which is the same stack with a layer of HfO₂, less this stack's. In trials with Tc alone, no chain of bonds joined the silica to the hafnia in 8 of 11 cells. The shift of such a cell is that of two separate faces with the oxide between them, and not of a bonded gate stack.", "check_against_measurements": "This method missed its check: for six elements, differences between mean shifts were 0.32 V off, where 0.25 was allowed and predicting no change gives 0.44. That supports a large change's direction, and not its size. The other quantities are unchecked. Measured with Al alone, in other stacks: +40 mV for each 10¹⁴/cm² (Suarez-Segovia et al., IEEE Electron Device Letters), and +0.12 V for 0.56 nm of its oxide (Zheng et al., IEEE Transactions on Electron Devices, 2022). No measured shift was compared for Tc.", "limits": "There is no silicon channel, gate metal or fixed charge, and the layer was put at the interface by hand. The potentials have no explicit long-range electrostatics. PET-MAD's energies favour large dipoles more than r²SCAN's do, so it probably exaggerates differences between layers. The slab's free faces can set its gap. The melt's height is fixed by an assumed volume for each oxide, which the added thickness mostly repeats.", "note": "This is one small glass. Its step scatters from glass to glass by 0.6 to 1.2 V, depending on the layer, so only the mean of many is a prediction. A state's shares are as the DFT code divides it among the atoms, and another division would give other shares.", "zero_of_the_shifts": "The blank only adds HfO₂ to HfO₂, which should shift nothing, yet its vacuum step lies 0.26 ± 0.05 V from that of the stack with no layer, for an unknown cause. So the zero of these shifts is unsure by about that much, and those from the blank were mostly more negative than the measured ones.", "r2SCAN": {"vacuum_step_hafnia_less_silica_eV": -2.79, "slab_gap_eV": 1.505, "highest_filled_state_shares": {"Si": 0.02, "O": 0.94, "Hf": 0.02, "Al": 0.01, "Tc": 0.01}, "lowest_empty_state_shares": {"Si": 0.0, "O": 0.46, "Hf": 0.03, "Al": 0.0, "Tc": 0.51}, "threshold_shift_V": 0.858, "largest_force_left_eV_per_angstrom": 0.617, "dopants": {"Al": {"effective_coordination_number": 4.37, "oxygen_bond_angstrom": 1.818, "share_of_its_oxygens_on_Si": 0.19, "share_of_its_oxygens_on_Hf": 0.62}, "Tc": {"effective_coordination_number": 3.88, "oxygen_bond_angstrom": 1.733, "share_of_its_oxygens_on_Si": 0.0, "share_of_its_oxygens_on_Hf": 0.41}}, "Si_O_Si_bridges": 46, "oxygens_on_one_Si": 4, "O_O_bonds": 0}, "structure_from_the_learned_potentials": {"cell_angstrom": [10.5, 10.5, 30.0], "elements": "Si O O O O Si Si O O O Si O Si O O Si Si O Si Si O O O O O O O Si O O Si O O O O O O O Si O Si Si O O Si O Si O O O O Si O O O O Si O O O Si O O Si O O Si O O Si Si Si O Hf Hf O O O O O O O O Hf O Hf O O O O O Hf O Hf O Hf O O O O O Hf Hf O O Hf Hf O O O O O Hf Hf O O O O Hf Hf O O O O Hf Hf O O O O Hf Hf O O Hf Hf O Hf Hf O O O Hf O Al O O Al Al O O O O O O O Tc O O Tc Al Tc O O O O O O O O Tc O", "tags": "0000010110110111001010101011001011000011011001010110110111100001101001002212221211111122212121211221211122121112221111221221121112222221122122111111111111111111111111111111", "positions_angstrom": [[2.89, 8.423, 5.611], [7.888, 6.806, 5.959], [8.286, 2.009, 6.937], [9.665, 8.575, 5.463], [4.387, 8.602, 5.035], [9.226, 1.934, 12.28], [6.776, 9.222, 8.492], [4.136, 3.45, 9.533], [0.252, 5.234, 12.387], [8.072, 8.752, 7.628], [10.497, 8.719, 11.178], [0.498, 5.319, 9.806], [1.938, 3.24, 6.678], [7.248, 0.054, 9.275], [7.124, 1.64, 16.148], [9.557, 6.039, 9.647], [1.843, 8.073, 8.152], [3.144, 2.26, 6.198], [7.342, 7.314, 13.672], [1.388, 6.0, 6.153], [5.95, 1.982, 10.378], [4.971, 0.527, 5.446], [1.41, 8.298, 11.924], [1.742, 9.541, 5.253], [8.6, 5.388, 10.797], [8.966, 5.626, 8.147], [9.865, 7.598, 10.11], [9.113, 5.05, 12.324], [0.643, 9.047, 7.611], [0.4, 2.81, 6.374], [0.501, 1.046, 9.904], [2.182, 4.626, 5.915], [4.152, 8.194, 11.447], [8.841, 3.483, 12.659], [7.006, 9.18, 5.2], [5.868, 2.868, 5.89], [1.496, 6.551, 7.684], [10.315, 5.756, 5.855], [2.676, 7.687, 11.136], [6.23, 8.206, 9.67], [8.16, 8.385, 6.034], [6.795, 0.66, 10.718], [7.972, 1.177, 11.619], [10.125, 0.452, 5.983], [8.85, 5.644, 6.524], [2.097, 1.435, 9.78], [0.329, 9.528, 6.073], [2.346, 8.142, 9.625], [4.987, 1.571, 7.949], [10.344, 1.957, 11.079], [2.59, 6.093, 11.334], [9.874, 1.693, 6.955], [0.313, 10.001, 10.245], [5.984, 10.018, 11.522], [2.157, 7.042, 5.175], [6.476, 7.462, 12.286], [5.736, 8.438, 11.236], [2.032, 3.658, 11.013], [9.559, 9.063, 12.388], [5.635, 9.435, 7.365], [4.702, 1.822, 6.357], [6.578, 3.609, 8.251], [3.113, 8.473, 7.228], [1.331, 5.09, 11.177], [9.544, 1.055, 13.572], [1.97, 3.516, 8.263], [2.588, 2.989, 9.66], [10.328, 1.296, 8.44], [8.047, 4.34, 6.06], [5.461, 2.692, 9.038], [7.188, 3.207, 6.782], [5.518, 9.542, 5.752], [3.464, 2.058, 23.137], [10.463, 0.587, 24.53], [1.692, 7.44, 19.609], [6.959, 2.057, 23.141], [5.208, 4.545, 24.907], [5.214, 6.986, 24.958], [1.763, 6.045, 21.12], [5.215, 9.794, 24.903], [10.466, 8.7, 19.323], [8.719, 3.455, 21.328], [8.737, 8.62, 21.244], [5.21, 7.241, 19.503], [5.155, 1.786, 17.86], [10.403, 4.857, 20.782], [10.46, 4.585, 22.95], [10.458, 7.308, 23.145], [10.468, 9.836, 22.946], [0.242, 1.169, 19.945], [1.716, 9.791, 24.901], [6.882, 4.62, 20.73], [3.46, 4.586, 22.951], [3.448, 4.768, 20.875], [10.461, 2.06, 23.144], [3.655, 9.937, 20.831], [5.296, 8.662, 21.294], [3.461, 7.306, 23.147], [8.709, 4.545, 24.905], [1.667, 4.985, 16.87], [6.966, 7.304, 23.138], [8.222, 0.209, 16.874], [8.863, 7.379, 19.32], [0.091, 6.196, 19.244], [1.715, 1.733, 24.953], [3.464, 0.587, 24.528], [6.863, 5.995, 16.828], [8.707, 6.989, 24.965], [6.434, 5.622, 18.888], [6.914, 2.929, 19.531], [5.424, 0.616, 20.424], [3.467, 9.831, 22.946], [6.962, 5.838, 24.534], [8.71, 3.175, 23.432], [4.799, 8.78, 14.457], [5.181, 7.23, 17.265], [3.531, 8.469, 19.417], [1.668, 3.436, 21.138], [6.96, 0.589, 24.532], [8.711, 8.425, 23.429], [1.74, 2.958, 18.127], [1.709, 4.541, 24.906], [8.715, 9.798, 24.898], [7.824, 8.757, 14.15], [8.782, 2.038, 19.75], [1.711, 8.422, 23.429], [1.64, 7.763, 17.447], [1.706, 8.924, 21.225], [8.403, 7.004, 17.445], [5.209, 1.738, 24.96], [5.21, 3.177, 23.432], [5.214, 8.423, 23.431], [1.705, 6.983, 24.959], [6.962, 9.834, 22.949], [10.456, 5.837, 24.535], [7.041, 9.886, 20.732], [0.627, 2.736, 15.687], [1.712, 3.175, 23.43], [3.458, 5.836, 24.537], [8.541, 5.892, 20.694], [8.709, 1.738, 24.959], [6.962, 4.582, 22.95], [10.313, 9.967, 20.887], [5.188, 3.352, 21.337], [5.186, 2.272, 19.738], [3.199, 5.826, 18.978], [2.885, 1.041, 20.124], [9.186, 9.849, 13.912], [1.67, 2.218, 19.784], [6.511, 9.547, 16.538], [2.997, 6.871, 15.222], [6.772, 4.07, 16.27], [3.801, 9.586, 16.762], [9.507, 9.983, 15.697], [5.141, 5.927, 21.031], [4.856, 2.08, 15.018], [1.608, 6.622, 16.144], [9.51, 4.527, 16.797], [8.598, 0.69, 21.271], [5.589, 2.683, 16.392], [3.074, 4.315, 17.967], [0.035, 3.252, 17.155], [3.833, 3.438, 19.357], [9.437, 1.875, 17.573], [8.009, 0.185, 18.927], [8.409, 6.086, 13.357], [10.116, 3.59, 19.251], [4.308, 3.988, 16.762], [6.92, 8.287, 19.4], [6.521, 6.768, 15.013], [5.053, 8.703, 16.1], [0.244, 6.804, 15.208]]}, "structure_after_r2SCAN": {"cell_angstrom": [10.5, 10.5, 30.0], "elements": "Si O O O O Si Si O O O Si O Si O O Si Si O Si Si O O O O O O O Si O O Si O O O O O O O Si O Si Si O O Si O Si O O O O Si O O O O Si O O O Si O O Si O O Si O O Si Si Si O Hf Hf O O O O O O O O Hf O Hf O O O O O Hf O Hf O Hf O O O O O Hf Hf O O Hf Hf O O O O O Hf Hf O O O O Hf Hf O O O O Hf Hf O O O O Hf Hf O O Hf Hf O Hf Hf O O O Hf O Al O O Al Al O O O O O O O Tc O O Tc Al Tc O O O O O O O O Tc O", "tags": "0000010110110111001010101011001011000011011001010110110111100001101001002212221211111122212121211221211122121112221111221221121112222221122122111111111111111111111111111111", "positions_angstrom": [[2.89, 8.423, 5.611], [7.888, 6.806, 5.959], [8.286, 2.009, 6.937], [9.665, 8.575, 5.463], [4.387, 8.602, 5.035], [9.201, 1.884, 12.233], [6.776, 9.222, 8.492], [4.128, 3.422, 9.539], [0.215, 5.104, 12.364], [8.072, 8.752, 7.628], [10.516, 8.655, 11.105], [0.474, 5.208, 9.793], [1.938, 3.24, 6.678], [7.248, 0.05, 9.285], [7.026, 1.013, 15.419], [9.569, 5.989, 9.624], [1.843, 8.073, 8.152], [3.144, 2.26, 6.198], [7.381, 7.32, 13.615], [1.388, 6.0, 6.153], [6.003, 2.036, 10.373], [4.971, 0.527, 5.446], [1.427, 8.324, 11.909], [1.742, 9.541, 5.253], [8.594, 5.396, 10.799], [8.966, 5.626, 8.147], [9.956, 7.542, 10.021], [9.079, 4.987, 12.31], [0.643, 9.047, 7.611], [0.4, 2.81, 6.374], [0.485, 1.043, 9.888], [2.182, 4.626, 5.915], [4.183, 8.052, 11.466], [8.768, 3.419, 12.645], [7.006, 9.18, 5.2], [5.868, 2.868, 5.89], [1.496, 6.551, 7.684], [10.315, 5.756, 5.855], [2.675, 7.649, 11.132], [6.217, 8.199, 9.648], [8.16, 8.385, 6.034], [6.758, 0.665, 10.703], [7.933, 1.07, 11.674], [10.125, 0.452, 5.983], [8.85, 5.644, 6.524], [2.085, 1.407, 9.778], [0.329, 9.528, 6.073], [2.359, 8.126, 9.63], [4.987, 1.571, 7.949], [10.281, 1.983, 11.014], [2.509, 6.065, 11.356], [9.874, 1.693, 6.955], [0.268, 10.01, 10.278], [5.835, 10.061, 11.441], [2.157, 7.042, 5.175], [6.646, 7.61, 12.203], [5.722, 8.46, 11.193], [2.053, 3.604, 11.031], [9.482, 8.828, 12.291], [5.635, 9.435, 7.365], [4.702, 1.822, 6.357], [6.578, 3.609, 8.251], [3.113, 8.473, 7.228], [1.302, 5.007, 11.163], [9.645, 0.944, 13.455], [1.97, 3.516, 8.263], [2.583, 2.961, 9.648], [10.328, 1.296, 8.44], [8.047, 4.34, 6.06], [5.463, 2.699, 9.024], [7.188, 3.207, 6.782], [5.518, 9.542, 5.752], [3.445, 1.542, 22.562], [10.444, 0.072, 23.955], [1.661, 6.91, 19.085], [6.941, 1.542, 22.566], [5.19, 4.029, 24.331], [5.196, 6.47, 24.382], [1.716, 5.522, 20.594], [5.197, 9.279, 24.328], [10.426, 8.152, 18.751], [8.719, 2.931, 20.745], [8.735, 8.121, 20.685], [5.186, 6.76, 19.014], [5.137, 1.422, 17.214], [10.392, 4.333, 20.21], [10.442, 4.07, 22.374], [10.439, 6.793, 22.569], [10.45, 9.321, 22.37], [0.246, 0.678, 19.301], [1.697, 9.276, 24.326], [6.868, 4.1, 20.188], [3.442, 4.07, 22.376], [3.429, 4.256, 20.309], [10.443, 1.544, 22.568], [3.634, 9.446, 20.259], [5.284, 8.176, 20.735], [3.443, 6.791, 22.572], [8.691, 4.029, 24.33], [2.292, 4.652, 15.939], [6.947, 6.789, 22.563], [8.173, -0.407, 16.304], [8.825, 6.804, 18.735], [0.085, 5.651, 18.67], [1.697, 1.218, 24.378], [3.446, 0.072, 23.953], [6.595, 5.431, 16.369], [8.689, 6.474, 24.389], [6.44, 5.128, 18.434], [6.898, 2.422, 18.954], [5.414, 0.099, 19.794], [3.449, 9.316, 22.371], [6.943, 5.323, 23.958], [8.691, 2.659, 22.857], [5.029, 8.941, 14.124], [5.058, 6.768, 16.893], [3.489, 7.956, 18.92], [1.644, 2.907, 20.56], [6.942, 0.074, 23.957], [8.692, 7.909, 22.854], [1.751, 2.668, 17.565], [1.69, 4.026, 24.33], [8.697, 9.282, 24.322], [7.93, 8.721, 14.296], [8.764, 1.526, 19.15], [1.692, 7.907, 22.854], [1.709, 7.211, 16.928], [1.668, 8.423, 20.666], [8.261, 6.347, 16.912], [5.191, 1.222, 24.384], [5.192, 2.661, 22.856], [5.196, 7.907, 22.855], [1.687, 6.468, 24.384], [6.944, 9.319, 22.373], [10.438, 5.322, 23.96], [7.042, 9.374, 20.161], [0.757, 1.928, 15.321], [1.694, 2.66, 22.854], [3.44, 5.321, 23.962], [8.548, 5.369, 20.162], [8.691, 1.222, 24.384], [6.944, 4.067, 22.375], [10.301, 9.462, 20.282], [5.169, 2.814, 20.757], [5.178, 1.769, 19.137], [3.189, 5.345, 18.495], [2.862, 0.517, 19.497], [9.401, 9.726, 13.756], [1.697, 1.74, 19.176], [6.305, 9.116, 16.504], [3.371, 6.994, 14.699], [7.054, 3.574, 15.631], [3.64, 9.076, 16.361], [9.826, 9.707, 15.486], [5.109, 5.403, 20.526], [4.77, 2.094, 14.504], [1.987, 6.327, 15.482], [9.961, 4.118, 16.069], [8.594, 0.186, 20.68], [5.791, 2.273, 15.805], [3.27, 3.896, 17.353], [0.034, 2.667, 16.632], [3.805, 2.918, 18.783], [9.162, 1.522, 16.947], [8.053, -0.348, 18.338], [8.396, 6.04, 13.363], [10.077, 3.076, 18.632], [4.827, 3.902, 16.474], [6.934, 7.766, 18.882], [6.335, 6.735, 14.761], [4.98, 8.342, 15.684], [0.664, 6.465, 14.491]]}, "run_times": ["melt and quench of 2 cells with the learned potential PET-MAD, 64 runs (172 atoms): 3,551 to 6,414 s each on 4 vCPUs (AMD EPYC, Intel Xeon).", "r²SCAN relaxation, 128 runs (172 atoms): 168 to 1,793 s each on 16 vCPUs (AMD EPYC, Intel Xeon).", "HSE06 single point, 2 runs (172 atoms): 1,101 to 1,253 s each on 16 vCPUs (AMD EPYC, Intel Xeon)."]}